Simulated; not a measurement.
{"formula": "Rb4HI2Cl", "space_group": "P2/m", "property": "effective masses", "method": {"name": "r²SCAN+rVV10 without spin–orbit coupling or phonons, as the bare bands' conductivity masses, averaged over each edge's carriers at 300 K", "program": "The DFT code and BoltzTraP2 26.3.1", "known_error": "We have no test on bands as narrow as its holes', whose masses depend strongly on the functional, and whose real carriers often hop as small polarons, while in our tests the electrons' masses of 12 semiconductors were 8% off HSE06's."}, "notes": ["A carrier's mass is the harmonic mean over directions.", "The distance to the next band is the least at one k-point, among the states within 0.1 eV of the edge.", "A density-of-states mass gives the effective density of states at 300 K, and can lie under the conductivity mass where a band isn't parabolic.", "Values are capped at 50 mₑ. A heavier mass is only rough, and the interpolation's noise can make it far too light.", "Coordinates of k are in the reciprocal axes of the conventional cell.", "The remaining notes are on the crystal's structure and ground state.", "The gap in r²SCAN+rVV10 is typically 20 to 30% too narrow, by our tests."], "values": {"electron_mass_mₑ": 0.99, "electron_masses_by_direction_mₑ": {"along b": 0.73, "at 11° from the normal to the ab plane": 0.88, "at 11° from a": 1.9}, "electron_density_of_states_mass_mₑ": 1.0, "effective_density_of_conduction_states_at_300_K_per_cm3": 2.5e+19, "conduction_bottom_at": "zone-boundary point k = (0.5, 0, 0)", "distance_to_the_next_conduction_band_eV": 0.5, "hole_mass_mₑ": 11, "hole_masses_by_direction_mₑ": {"along b": 4.2, "at 17° from c": 27, "at 17° from the normal to the bc plane": "over 50"}, "hole_density_of_states_mass_mₑ": 9.3, "effective_density_of_valence_states_at_300_K_per_cm3": 7.1e+20, "valence_top_at": "zone-boundary point k = (0.5, 0.5, 0)", "distance_to_the_next_valence_band_eV": 0.71}, "structure": {"cell": {"a": 8.318, "b": 4.807, "c": 8.414, "beta": 109.16}, "sites": [["Rb", "2m", 0.2536, 0, 0.7866], ["Rb", "2n", 0.2303, 0.5, 0.2107], ["H", "1a", 0, 0, 0], ["I", "1f", 0, 0.5, 0.5], ["I", "1g", 0.5, 0, 0.5], ["Cl", "1e", 0.5, 0.5, 0]], "relaxed_in": "r²SCAN+rVV10", "starting_structure": "a calculated one from the Alexandria database"}, "ground_state": {"method": "r²SCAN+rVV10", "program": "dft", "energy_above_hull_meV_per_atom": 34, "magnetic_order": "none"}, "notes_on_the_results": {"notes": ["Holes, whose edge lies at the zone-boundary point k = (0.5, 0.5, 0): 4.22 mₑ along b, 26.7 at 17° from c and 94 at 17° from the normal to the bc plane, with a harmonic mean of 10.5. Their density-of-states mass, with all bands and valleys, is 9.31 mₑ. At the edge's own wavevector, the next band lies 1.04 eV lower. Among the states within 0.1 eV of the edge, that vertical distance falls to about 0.71 eV."]}, "run_times": {"this_property": ["r²SCAN+rVV10 single point with band energies, 5 runs (8 atoms, 32 k-points): from 7 s (bands at 52 k-points) to 16 s (bands at 288 k-points) on 16 vCPUs (Intel Xeon), summing to 59 s.", "BoltzTraP2, band interpolation and Boltzmann transport (8 atoms, 3 bands, 555 irreducible k-points): 4 s on 4 vCPUs (Intel Xeon).", "Together these used 16 vCPU-minutes."]}}